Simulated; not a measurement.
{"material": "amorphous SiO₂/largely crystalline HfO₂ with an oxide layer of 75% Ca and 25% Zr", "family": "dipole layers between amorphous silica and largely crystalline hafnia", "design": {"dopant": "Ca", "codopant": "Zr", "share": 25}, "added_cations_1e14_per_cm2": {"Ca": 5.44, "Zr": 1.81}, "method": "Learned potentials made this structure. NEP89 quenched the two films, and PET-MAD relaxed them, and then, with every mass set to 25 u, melted the middle of the stack at 5000 K, held it at 3200 K for 4.5 ps, cooled it to 1400 K in 9 ps and then to 100 K, and relaxed it. r²SCAN at 500 eV (PAW, Γ point, dipole correction) then relaxed it for up to 12 steps, towards 0.12 eV/Å. Atoms tagged 0 stayed where the potentials put them, and those tagged 2 moved as one body. The undoped stacks' and crystalline oxides' values were calculated beforehand in the DFT code, with the same PAW files. A threshold shift is the vacuum step of a blank, which is the same stack with a layer of HfO₂, less this stack's.", "check_against_measurements": "This method missed its check: for six elements, differences between mean shifts were 0.32 V off, where 0.25 was allowed and predicting no change gives 0.44. That supports a large change's direction, and not its size. The other quantities are unchecked. No measured shift was compared for Ca. No measured shift was compared for Zr.", "limits": "There is no silicon channel, gate metal or fixed charge, and the layer was put at the interface by hand. The potentials have no explicit long-range electrostatics. PET-MAD's energies favour large dipoles more than r²SCAN's do, so it probably exaggerates differences between layers. The slab's free faces can set its gap. The melt's height is fixed by an assumed volume for each oxide, which the added thickness mostly repeats.", "note": "This is one small glass. Its step scatters from glass to glass by 0.6 to 1.2 V, depending on the layer, so only the mean of many is a prediction. A state's shares are as the DFT code divides it among the atoms, and another division would give other shares.", "zero_of_the_shifts": "The blank only adds HfO₂ to HfO₂, which should shift nothing, yet its vacuum step lies 0.26 ± 0.05 V from that of the stack with no layer, for an unknown cause. So the zero of these shifts is unsure by about that much, and those from the blank were mostly more negative than the measured ones.", "threshold_shift_of_all_cells_V": {"mean": -0.646, "standard_error": 0.07, "cells": 127, "mean_from_the_stack_with_no_layer": -0.382}, "r2SCAN": {"vacuum_step_hafnia_less_silica_eV": -0.928, "slab_gap_eV": 3.743, "highest_filled_state_shares": {"O": 0.94, "Si": 0.03, "Hf": 0.0, "Zr": 0.0, "Ca": 0.02}, "lowest_empty_state_shares": {"O": 0.5, "Si": 0.01, "Hf": 0.41, "Zr": 0.01, "Ca": 0.07}, "threshold_shift_V": -0.047, "largest_force_left_eV_per_angstrom": 0.091, "dopants": {"Ca": {"effective_coordination_number": 4.82, "oxygen_bond_angstrom": 2.358, "share_of_its_oxygens_on_Si": 0.52, "share_of_its_oxygens_on_Hf": 0.66}, "Zr": {"effective_coordination_number": 5.16, "oxygen_bond_angstrom": 2.072, "share_of_its_oxygens_on_Si": 0.27, "share_of_its_oxygens_on_Hf": 0.73}}, "Si_O_Si_bridges": 42, "oxygens_on_one_Si": 13, "O_O_bonds": 0}, "structure_from_the_learned_potentials": {"cell_angstrom": [10.5, 10.5, 29.0], "elements": "O O O O O O Si O Si Si Si O O O O O Si Si Si O O O O O O Si Si Si O O O Si O O O O Si O O O O Si O O O O Si Si O O Si Si O O Si O O O O O Si Si Si Si O O O Si O O O Si O O Hf O O Hf O Hf O O O Hf O Hf O O O O Hf O Hf Hf Hf Hf O O O O O O Hf O O O Hf O Hf O O O O Hf O O Hf Hf O O O Hf O O Hf O Hf O O O Hf Hf O O O Hf Hf O O O O Hf O O O O Zr O Zr Ca Ca Ca Ca O Ca Ca O O O O O O", "tags": "101110011011010001010010011000100001011110010000100011110011111001010101211122122221221112212111211211222111121122221212211221122111221221112221111111111111111111", "positions_angstrom": [[7.664, 2.541, 10.114], [5.072, 6.774, 6.673], [5.275, 6.564, 10.143], [7.87, 4.496, 11.785], [0.071, 9.317, 12.676], [7.881, 7.636, 6.336], [1.552, 8.604, 6.678], [5.082, 9.242, 10.114], [4.461, 5.241, 9.886], [4.148, 9.952, 6.511], [0.766, 2.872, 13.246], [6.548, 6.164, 15.734], [2.979, 3.093, 6.58], [4.492, 1.354, 14.334], [3.766, 5.393, 8.403], [9.77, 1.144, 8.768], [4.413, 2.364, 6.812], [6.28, 8.414, 12.622], [8.202, 1.289, 9.171], [3.23, 5.4, 10.99], [1.189, 4.68, 8.162], [5.832, 3.13, 6.504], [3.032, 8.147, 10.78], [2.469, 7.542, 7.543], [9.342, 5.638, 5.615], [2.271, 6.794, 11.118], [3.841, 9.544, 11.23], [9.357, 4.074, 6.061], [6.7, 7.83, 8.528], [0.802, 9.751, 7.542], [1.12, 6.657, 10.006], [0.252, 5.694, 9.023], [4.373, 0.968, 5.964], [9.897, 6.681, 8.023], [2.63, 5.498, 6.08], [6.988, 7.958, 11.206], [3.447, 0.871, 8.965], [2.26, 3.376, 13.883], [0.652, 10.107, 10.341], [5.242, 3.75, 14.715], [0.298, 5.961, 15.237], [7.42, 2.819, 6.784], [1.883, 1.278, 8.782], [3.935, 6.67, 15.023], [0.444, 3.66, 5.974], [4.423, 2.023, 8.4], [1.805, 4.212, 6.705], [0.62, 0.262, 8.781], [0.062, 4.008, 12.32], [3.784, 10.035, 8.103], [9.432, 7.019, 6.482], [6.34, 7.835, 6.95], [4.872, 9.248, 12.551], [9.736, 4.985, 10.057], [5.975, 7.974, 9.926], [1.896, 6.728, 12.701], [8.34, 2.939, 5.375], [7.462, 1.465, 7.717], [5.877, 6.985, 13.33], [3.592, 0.544, 10.534], [5.799, 2.309, 14.053], [6.814, 3.404, 11.174], [5.494, 7.105, 14.957], [3.541, 6.37, 7.128], [8.438, 3.956, 7.46], [7.904, 10.437, 9.946], [2.795, 9.296, 5.806], [9.432, 5.022, 11.671], [5.598, 9.187, 6.386], [2.571, 9.947, 12.406], [0.24, 7.899, 5.939], [1.071, 10.395, 11.962], [7.717, 3.06, 21.606], [8.77, 4.609, 19.984], [0.458, 7.968, 18.636], [4.476, 5.3, 17.469], [7.717, 10.061, 21.607], [3.878, 1.306, 22.104], [6.233, 7.026, 19.163], [1.213, 6.555, 23.199], [7.761, 1.308, 23.564], [10.245, 6.557, 21.805], [10.244, 3.057, 21.807], [3.944, 3.397, 18.702], [2.508, 4.806, 23.575], [1.214, 3.055, 23.199], [9.27, 8.091, 19.901], [5.926, 3.8, 18.941], [3.465, 1.598, 19.664], [7.76, 4.807, 23.562], [6.468, 3.054, 23.193], [1.454, 10.047, 18.546], [9.131, 4.806, 22.091], [7.635, 2.863, 19.486], [8.932, 5.953, 16.092], [3.173, 2.46, 15.541], [0.067, 1.305, 23.619], [9.94, 9.067, 17.41], [6.986, 1.584, 14.948], [5.321, 1.304, 23.625], [6.198, 2.599, 12.487], [2.26, 0.792, 15.768], [1.214, 10.054, 23.199], [0.066, 4.807, 23.621], [2.467, 6.559, 21.617], [4.819, 2.564, 16.934], [6.265, 4.331, 16.739], [3.675, 4.919, 19.972], [3.302, 10.126, 19.213], [10.243, 10.055, 21.808], [7.392, 10.04, 17.062], [2.316, 7.16, 18.261], [4.992, 10.055, 21.812], [6.467, 6.554, 23.192], [2.508, 1.309, 23.576], [5.32, 8.304, 23.624], [0.505, 10.333, 16.298], [9.131, 1.306, 22.092], [9.16, 1.504, 19.908], [2.466, 3.06, 21.616], [7.718, 6.559, 21.606], [4.282, 6.605, 19.103], [6.491, 1.086, 19.279], [2.508, 8.308, 23.573], [3.88, 8.305, 22.102], [7.559, 2.575, 17.387], [8.09, 6.398, 19.386], [5.32, 4.805, 23.624], [7.76, 8.307, 23.561], [8.261, 4.163, 15.489], [7.818, 9.384, 15.189], [8.891, 2.206, 15.753], [0.066, 8.304, 23.621], [4.992, 3.055, 21.812], [7.449, 9.345, 13.212], [6.468, 10.054, 23.194], [9.131, 8.305, 22.091], [10.249, 1.596, 17.15], [3.928, 8.414, 19.986], [4.38, 10.213, 17.606], [4.992, 6.554, 21.81], [3.878, 4.805, 22.103], [2.466, 10.061, 21.617], [9.911, 6.444, 17.903], [0.883, 1.467, 12.387], [9.363, 0.177, 15.141], [0.307, 7.486, 13.84], [7.729, 5.341, 17.703], [6.006, 0.887, 17.401], [3.517, 9.641, 14.553], [3.809, 5.162, 13.277], [2.3, 5.825, 16.473], [8.988, 8.988, 11.084], [2.434, 3.438, 17.283], [8.244, 10.045, 19.227], [0.73, 1.93, 19.12], [10.371, 2.639, 14.539], [8.862, 7.711, 15.042], [1.282, 8.767, 15.152], [5.451, 4.05, 10.423], [5.762, 8.682, 15.265], [9.593, 6.492, 12.353]]}, "structure_after_r2SCAN": {"cell_angstrom": [10.5, 10.5, 29.0], "elements": "O O O O O O Si O Si Si Si O O O O O Si Si Si O O O O O O Si Si Si O O O Si O O O O Si O O O O Si O O O O Si Si O O Si Si O O Si O O O O O Si Si Si Si O O O Si O O O Si O O Hf O O Hf O Hf O O O Hf O Hf O O O O Hf O Hf Hf Hf Hf O O O O O O Hf O O O Hf O Hf O O O O Hf O O Hf Hf O O O Hf O O Hf O Hf O O O Hf Hf O O O Hf Hf O O O O Hf O O O O Zr O Zr Ca Ca Ca Ca O Ca Ca O O O O O O", "tags": "101110011011010001010010011000100001011110010000100011110011111001010101211122122221221112212111211211222111121122221212211221122111221221112221111111111111111111", "positions_angstrom": [[7.675, 2.559, 10.072], [5.072, 6.774, 6.673], [5.271, 6.545, 10.137], [7.824, 4.478, 11.76], [0.046, 9.274, 12.631], [7.881, 7.636, 6.336], [1.552, 8.604, 6.678], [5.054, 9.219, 10.09], [4.454, 5.231, 9.877], [4.148, 9.952, 6.511], [0.709, 2.841, 13.159], [6.491, 6.068, 15.606], [2.979, 3.093, 6.58], [4.395, 1.286, 14.204], [3.766, 5.393, 8.403], [9.77, 1.144, 8.768], [4.413, 2.364, 6.812], [6.261, 8.395, 12.579], [8.202, 1.289, 9.171], [3.208, 5.388, 10.956], [1.189, 4.68, 8.162], [5.832, 3.13, 6.504], [3.011, 8.131, 10.765], [2.469, 7.542, 7.543], [9.342, 5.638, 5.615], [2.255, 6.78, 11.107], [3.822, 9.528, 11.214], [9.357, 4.074, 6.061], [6.7, 7.83, 8.528], [0.802, 9.751, 7.542], [1.094, 6.659, 10.006], [0.252, 5.694, 9.023], [4.373, 0.968, 5.964], [9.897, 6.681, 8.023], [2.63, 5.498, 6.08], [6.981, 7.951, 11.168], [3.447, 0.871, 8.965], [2.206, 3.355, 13.763], [0.652, 10.071, 10.309], [5.208, 3.669, 14.563], [0.206, 5.833, 15.094], [7.42, 2.819, 6.784], [1.883, 1.278, 8.782], [3.893, 6.62, 14.897], [0.444, 3.66, 5.974], [4.423, 2.023, 8.4], [1.805, 4.212, 6.705], [0.62, 0.262, 8.781], [-0.006, 3.97, 12.247], [3.784, 10.035, 8.103], [9.432, 7.019, 6.482], [6.34, 7.835, 6.95], [4.846, 9.217, 12.526], [9.703, 4.959, 10.0], [5.957, 7.96, 9.912], [1.872, 6.679, 12.677], [8.34, 2.939, 5.375], [7.462, 1.465, 7.717], [5.861, 6.939, 13.233], [3.604, 0.543, 10.53], [5.723, 2.205, 13.934], [6.793, 3.377, 11.135], [5.453, 7.04, 14.847], [3.541, 6.37, 7.128], [8.438, 3.956, 7.46], [7.895, 10.442, 9.944], [2.795, 9.296, 5.806], [9.382, 4.998, 11.605], [5.598, 9.187, 6.386], [2.545, 9.928, 12.375], [0.24, 7.899, 5.939], [1.043, 10.357, 11.93], [7.548, 2.93, 21.369], [8.654, 4.483, 19.768], [0.288, 7.859, 18.396], [4.337, 5.175, 17.268], [7.548, 9.931, 21.37], [3.71, 1.176, 21.867], [6.106, 6.888, 18.891], [1.044, 6.425, 22.962], [7.592, 1.178, 23.327], [10.076, 6.427, 21.568], [10.075, 2.927, 21.57], [3.818, 3.248, 18.543], [2.339, 4.676, 23.338], [1.045, 2.925, 22.962], [9.129, 7.979, 19.677], [5.792, 3.706, 18.754], [3.317, 1.442, 19.473], [7.592, 4.678, 23.325], [6.299, 2.925, 22.956], [1.312, 9.922, 18.278], [8.962, 4.676, 21.854], [7.503, 2.769, 19.257], [8.81, 5.79, 15.89], [3.044, 2.365, 15.401], [-0.102, 1.176, 23.382], [9.748, 8.951, 17.174], [6.873, 1.454, 14.845], [5.152, 1.175, 23.388], [6.185, 2.495, 12.391], [2.148, 0.702, 15.585], [1.045, 9.925, 22.962], [-0.102, 4.677, 23.384], [2.298, 6.429, 21.381], [4.683, 2.468, 16.76], [6.122, 4.225, 16.567], [3.53, 4.797, 19.752], [3.162, 9.996, 18.957], [10.074, 9.925, 21.571], [7.289, 9.943, 16.935], [2.159, 7.045, 18.064], [4.823, 9.926, 21.575], [6.298, 6.424, 22.956], [2.339, 1.179, 23.339], [5.151, 8.174, 23.387], [0.424, 10.261, 16.19], [8.962, 1.176, 21.855], [8.998, 1.384, 19.692], [2.297, 2.93, 21.379], [7.549, 6.429, 21.369], [4.145, 6.483, 18.892], [6.308, 0.999, 19.049], [2.34, 8.178, 23.336], [3.711, 8.175, 21.865], [7.431, 2.461, 17.191], [7.961, 6.269, 19.156], [5.152, 4.675, 23.387], [7.591, 8.177, 23.324], [8.161, 4.022, 15.264], [7.824, 9.264, 15.124], [8.803, 2.1, 15.598], [-0.103, 8.174, 23.384], [4.823, 2.925, 21.575], [7.429, 9.322, 13.165], [6.299, 9.924, 22.957], [8.962, 8.175, 21.854], [10.141, 1.518, 17.023], [3.806, 8.301, 19.744], [4.223, 10.119, 17.34], [4.823, 6.425, 21.573], [3.71, 4.675, 21.866], [2.297, 9.932, 21.38], [9.746, 6.336, 17.708], [0.835, 1.438, 12.303], [9.301, 0.108, 14.99], [0.243, 7.409, 13.78], [7.652, 5.133, 17.519], [5.884, 0.779, 17.164], [3.463, 9.529, 14.527], [3.795, 5.085, 13.185], [2.201, 5.711, 16.285], [8.977, 8.947, 11.035], [2.296, 3.305, 17.15], [8.065, 9.933, 19.059], [0.587, 1.916, 18.998], [10.35, 2.575, 14.467], [8.792, 7.569, 14.88], [1.221, 8.644, 15.115], [5.427, 4.029, 10.407], [5.738, 8.602, 15.181], [9.552, 6.476, 12.251]]}, "run_times": ["melt and quench of 2 cells with the learned potential PET-MAD, 64 runs (162 atoms): 1,955 to 5,903 s each on 4 vCPUs (AMD EPYC, Intel Xeon).", "r²SCAN relaxation, 127 runs (162 atoms): 81 to 926 s each on 16 vCPUs (AMD EPYC, Intel Xeon).", "HSE06 single point, 4 runs (162 atoms): 489 to 983 s each on 16 vCPUs (AMD EPYC, Intel Xeon)."]}